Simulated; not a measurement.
{"formula": "BaCrO4", "space_group": "Pnma", "property": "surface energy and band edges", "of": {"face": "(2 1 0)", "termination": "O, with O at 0.49 Å and BaCrO2 at 1.19 Å beneath it as cut"}, "method": {"name": "r²SCAN on a slab, with HSE06 for the band edges that are marked so", "program": "dft", "known_error": "In our tests on ten faces, ionisation energies were on average 0.4 eV off in HSE06 and 0.8 in r²SCAN, and up to 1.1 and 1.7 too low (MgO), and seven faces' affinities 0.3 and 0.4 eV off on average, and up to 0.9 and 1.2; the surface energy is untested."}, "notes": ["The band edges are the crystal's own, and leave out the face's states in the gap.", "The cut breaks 19.0 Ba–O (2.74 to 3.31 Å) bonds per nm², for the two new faces together.", "The slab is bare and stoichiometric. A learned potential (PET-OMat) chose its cut and starting positions, from which r²SCAN relaxed it, with its middle held. A reconstruction may have been missed.", "The remaining notes are on the crystal's structure and ground state.", "In a chromate or an alkali metal's vanadate, the gap in r²SCAN can be too wide, as four were by 15 to 23% in our tests."], "structure": {"cell": {"a": 9.104, "b": 5.534, "c": 7.335}, "sites": [["Ba", "4c", 0.1836, 0.25, 0.1558], ["Cr", "4c", 0.058, 0.25, 0.6938], ["O", "4c", 0.1824, 0.25, 0.5335], ["O", "4c", 0.3908, 0.25, 0.8858], ["O", "8d", 0.0815, 0.0092, 0.8222]], "relaxed_in": "r²SCAN", "starting_structure": "a calculated one from the Materials Project", "slab": {"atoms": 120, "thickness_A": 17.6, "surface_cell": {"a": 7.34, "b": 14.33, "gamma": 90.0}}}, "values": {"surface_energy_J_per_m2": 0.37, "ionisation_energy_eV": 8.01, "electron_affinity_eV": 4.77, "ionisation_energy_hse06_eV": 8.74, "electron_affinity_hse06_eV": 4.35, "gap_at_face_eV": 2.67, "filled_surface_states_above_valence_top_eV": 0.57, "tensile_surface_stress_averaged_over_directions_N_per_m": 1.1, "outer_atoms_move_out_from_slab_middle_A": {"O": 0.14}}, "ground_state": {"method": "r²SCAN", "program": "dft", "energy_above_hull_meV_per_atom": 0, "magnetic_order": "none"}, "run_times": {"this_property": ["The learned potential PET-OMat, first guess at the structure, which DFT may not use (24 atoms): 11 s on 4 vCPUs (Intel Xeon).", "The learned potential PET-OMat, screening and relaxations of candidate slabs, 3 runs (at most 128 atoms): from 2.2 min (1 face) to 11 min (12 faces) on 16 vCPUs, summing to 18 min.", "r²SCAN relaxation in a fixed cell, 6 runs (cell with vacuum): from 22 s (48 atoms, 9 k-points, 6 steps) to 1.7 min (120 atoms, 6 k-points, 7 steps) on 16 vCPUs (AMD EPYC), summing to 4.8 min.", "r²SCAN single point, 8 runs (cell with vacuum): from 13 s (48 atoms, 6 k-points) to 52 s (120 atoms, 6 k-points) on 16 vCPUs (AMD EPYC), summing to 3.5 min.", "r²SCAN single point, 4 runs: from 18 s (24 atoms, 36 k-points) to 31 s (48 atoms, 6 k-points, cell with vacuum) on 4 vCPUs (AMD EPYC), summing to 94 s.", "r²SCAN single point with band energies, 3 runs (cell with vacuum): from 84 s (72 atoms, 12 k-points, bands at 22 k-points) to 2.2 min (120 atoms, 6 k-points, bands at 14 k-points) on 16 vCPUs (AMD EPYC), summing to 5.2 min.", "r²SCAN single point with band energies, 2 runs (24 atoms, bands at 1 k-point): 11 s (24 k-points) and 13 s (18 k-points) on 4 vCPUs (AMD EPYC).", "HSE06 single point with band energies (24 atoms, 18 k-points, bands at 2 k-points): 15 s on 16 vCPUs (AMD EPYC 9R45).", "HSE06 single point, 3 runs (cell with vacuum): from 64 s (48 atoms, 6 k-points) to 89 s (72 atoms, 2 k-points) on 16 vCPUs (AMD EPYC), summing to 3.9 min.", "Together these used 9.6 vCPU-hours.", "These runs were for 3 cuts of its faces together."]}}